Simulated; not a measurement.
{"formula": "RbKTeO3", "space_group": "P-3", "property": "relaxed structure and formation energy", "method": {"name": "r²SCAN", "program": "dft", "known_error": "On oxides and halides in our tests, it missed measured formation enthalpies by 0.07 eV per atom and volumes by 1% on average. Its competing phases and elements may have used any of our builds. Put on one zero, their energies agreed within 0.13 meV per atom in nine of ten, but about one magnetic run in fifty ended in another state."}, "notes": ["A learned potential took the relaxation's first steps, and DFT finished it. No distortion of lower symmetry was looked for, except any that an order of spins or orbitals brings, so the crystal may be unstable against one.", "The values with spin–orbit coupling rest on a further run, with no atom moved. All the others leave it out.", "The hull is built from a list of measured and predicted phases of these elements, in the same method. Most of those were relaxed by a learned potential and then loosely by DFT, which in a few left the potential's cell as it was.", "A label such as K1 counts that element's sites, in the structure's order.", "The formation energy is relative to bcc Rb, bcc K, trigonal Te and O₂ molecules.", "The gap in r²SCAN is typically 20 to 30% too narrow, by our tests."], "values": {"formation_energy_eV_per_atom": -1.629, "energy_above_hull_meV_per_atom": 0, "cohesive_energy_eV_per_atom": 3.69, "band_gap_eV": 3.91, "gap_is_direct": false, "least_direct_gap_eV": 4.09, "density_g_per_cm3": 3.9, "volume_Å3_per_atom": 21.29, "magnetic_order": "none", "formation_energy_with_spin_orbit_eV_per_atom": -1.621, "band_gap_with_spin_orbit_eV": 3.9, "least_direct_gap_with_spin_orbit_eV": 4.08, "dimensions_of_bonding": 3, "is_polar": false, "nearest_neighbours_Å": {"Te–O": 1.86, "K–O": 2.7, "Rb–O": 2.97}, "neighbours": {"Rb": "9 O (3 at 2.97, 3 at 3.14 and 3 at 3.60 Å) and 2 Te at 3.52 and 3.76 Å [3 more Te at 4.02 Å]", "K1": "6 O at 2.70 Å [KO₆ octahedron, angles 84 to 96°]", "K2": "6 O at 2.83 Å [KO₆ octahedron, angles 79 to 101°]", "Te": "3 O at 1.86 Å and 2 Rb at 3.52 and 3.76 Å", "O": "1 Te at 1.86 Å, 2 K at 2.70 and 2.83 Å and 3 Rb (1 at 2.97, 1 at 3.14 and 1 at 3.60 Å)"}, "shortest_distances_of_other_pairs_Å": {"K–K": 3.64, "Rb–K": 3.8}, "lowest_mixture_of_other_formulas": [{"formula": "Rb3K(TeO3)2", "space_group": "P321", "share_of_atoms": 0.667, "formation_energy_eV_per_atom": -1.62, "structure_is_from": "OQMD"}, {"formula": "K2TeO3", "space_group": "P2_1/c", "share_of_atoms": 0.333, "formation_energy_eV_per_atom": -1.638, "structure_is_by_analogy": true}], "energy_above_that_mixture_meV_per_atom": -4}, "structure": {"cell": {"a": 6.367, "c": 7.277}, "sites": [["Rb", "2d", "1/3", "2/3", 0.1302], ["K", "1a", 0, 0, 0], ["K", "1b", 0, 0, 0.5], ["Te", "2d", "1/3", "2/3", 0.6469], ["O", "6g", 0.1355, 0.3723, 0.7634]], "relaxed_in": "r²SCAN", "before_relaxation": {"source": "a calculated one, made by putting other elements into a structure from the Materials Project or the Crystallography Open Database and relaxing it with the learned potential PET-OMat", "space_group": "P-3", "cell": {"a": 6.533, "c": 7.32}, "sites": [["Rb", "2d", "1/3", "2/3", 0.1332], ["K", "1a", 0, 0, 0], ["K", "1b", 0, 0, 0.5], ["Te", "2d", "1/3", "2/3", 0.6488], ["O", "6g", 0.1306, 0.3756, 0.7635]]}}, "notes_on_the_results": {"notes": ["The K₂TeO₃ in the mixture lies 3 meV per atom below a measured form, which is in space group P-3 (COD 2107217).", "Another structure of this formula, one from OQMD in space group P321, lies 2 meV per atom above the crystal, which counts as a tie, and has nearly the same volume.", "No moments survive from a start with parallel spins.", "The band gap is indirect, from A to a point near k = (0.33, 0.34, 0.16). The least direct gap lies at a point near k = (0.33, 0.33, 0.25). Here k is in the reciprocal axes of the conventional cell."]}, "run_times": {"relaxation_and_ground_state": ["The learned potential PET-MAD, first guess at the structure, which DFT may not use (12 atoms): 14 s on 4 vCPUs (Intel Xeon).", "r²SCAN single point, 3 runs (12 atoms): from 8 s (3×3×3 k-mesh) to 17 s (144 k-points) on 4 vCPUs (Intel Xeon), summing to 39 s.", "r²SCAN relaxation (12 atoms, 4×4×4 k-mesh, 6 steps): 9 s on 16 vCPUs (Intel Xeon).", "r²SCAN single point with band energies, 2 runs (12 atoms, 4×4×4 k-mesh): 12 s (bands at 75 k-points) and 25 s (bands at 66 k-points) on 16 vCPUs (Intel Xeon).", "r²SCAN single point with band energies (12 atoms, 4×4×4 k-mesh, bands at 42 k-points): 26 s on 4 vCPUs (Intel Xeon).", "r²SCAN+SOC single point with band energies (12 atoms, 3×3×3 k-mesh, bands at 12 k-points): 15 s on 16 vCPUs (Intel Xeon).", "Together these used 22 vCPU-minutes."]}}